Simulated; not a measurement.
{"material": "amorphous SiO₂/largely crystalline HfO₂ with an oxide layer of 50% Na and 50% Nb", "family": "dipole layers between amorphous silica and largely crystalline hafnia", "design": {"dopant": "Na", "codopant": "Nb", "share": 50}, "added_cations_1e14_per_cm2": {"Na": 3.63, "Nb": 3.63}, "method": "Learned potentials made this structure. NEP89 quenched the two films, and PET-MAD relaxed them, and then, with every mass set to 25 u, melted the middle of the stack at 5000 K, held it at 3200 K for 4.5 ps, cooled it to 1400 K in 9 ps and then to 100 K, and relaxed it. r²SCAN at 500 eV (PAW, Γ point, dipole correction) then relaxed it for up to 12 steps, towards 0.12 eV/Å. Atoms tagged 0 stayed where the potentials put them, and those tagged 2 moved as one body. The undoped stacks' and crystalline oxides' values were calculated beforehand in the DFT code, with the same PAW files. A threshold shift is the vacuum step of a blank, which is the same stack with a layer of HfO₂, less this stack's.", "check_against_measurements": "This method missed its check: for six elements, differences between mean shifts were 0.32 V off, where 0.25 was allowed and predicting no change gives 0.44. That supports a large change's direction, and not its size. The other quantities are unchecked. No measured shift was compared for Na. No measured shift was compared for Nb.", "limits": "There is no silicon channel, gate metal or fixed charge, and the layer was put at the interface by hand. The potentials have no explicit long-range electrostatics. PET-MAD's energies favour large dipoles more than r²SCAN's do, so it probably exaggerates differences between layers. The slab's free faces can set its gap. The melt's height is fixed by an assumed volume for each oxide, which the added thickness mostly repeats.", "note": "This is one small glass. Its step scatters from glass to glass by 0.6 to 1.2 V, depending on the layer, so only the mean of many is a prediction. A state's shares are as the DFT code divides it among the atoms, and another division would give other shares.", "zero_of_the_shifts": "The blank only adds HfO₂ to HfO₂, which should shift nothing, yet its vacuum step lies 0.26 ± 0.05 V from that of the stack with no layer, for an unknown cause. So the zero of these shifts is unsure by about that much, and those from the blank were mostly more negative than the measured ones.", "threshold_shift_of_all_cells_V": {"mean": -1.181, "standard_error": 0.086, "cells": 126, "mean_from_the_stack_with_no_layer": -0.92}, "r2SCAN": {"vacuum_step_hafnia_less_silica_eV": -0.669, "slab_gap_eV": 3.618, "highest_filled_state_shares": {"O": 0.93, "Si": 0.05, "Hf": 0.0, "Nb": 0.0, "Na": 0.01}, "lowest_empty_state_shares": {"O": 0.32, "Si": 0.0, "Hf": 0.05, "Nb": 0.63, "Na": 0.0}, "threshold_shift_V": -0.621, "largest_force_left_eV_per_angstrom": 0.047, "dopants": {"Na": {"effective_coordination_number": 3.52, "oxygen_bond_angstrom": 2.33, "share_of_its_oxygens_on_Si": 0.36, "share_of_its_oxygens_on_Hf": 0.5}, "Nb": {"effective_coordination_number": 4.71, "oxygen_bond_angstrom": 1.916, "share_of_its_oxygens_on_Si": 0.12, "share_of_its_oxygens_on_Hf": 0.71}}, "Si_O_Si_bridges": 46, "oxygens_on_one_Si": 4, "O_O_bonds": 0}, "structure_from_the_learned_potentials": {"cell_angstrom": [10.5, 10.5, 29.0], "elements": "O O O Si O Si Si Si Si O O O Si O O Si O O Si O Si O O Si O Si O Si O Si O O O O O Si O O Si O Si O O O O O O Si O O O O O O O Si O Si Si Si Si O Si O O O O O Si O O O O Hf O Hf Hf O O O O O O O O O Hf Hf O O O Hf O Hf O O O O Hf O Hf O O O Hf O Hf Hf O O O O Hf Hf Hf O Hf Hf O Hf O O O Hf Hf Hf O O O Hf O Hf O O O O O O O O Hf O O O O Nb O Na Na Nb O Nb O Na O O O O O O O Nb Na O", "tags": "10100111100101111100001100001000111111010101001000010001111010110101010022122122122221112121112222212211211121221221111211112212122111212111122211111111111111111111", "positions_angstrom": [[3.015, 5.343, 10.178], [8.64, 5.703, 7.581], [2.25, 9.786, 9.101], [5.654, 4.928, 6.771], [6.681, 10.021, 8.88], [5.992, 0.95, 9.116], [0.704, 3.64, 11.915], [3.548, 6.542, 11.143], [1.718, 4.859, 9.309], [6.353, 4.644, 8.217], [8.553, 8.902, 7.462], [1.596, 2.35, 12.303], [1.719, 0.686, 8.562], [8.315, 0.822, 12.068], [8.304, 5.553, 12.527], [9.346, 10.102, 11.632], [4.617, 0.738, 9.94], [0.411, 0.048, 11.824], [2.967, 1.622, 5.993], [2.766, 3.223, 5.682], [8.082, 9.222, 8.96], [2.188, 3.916, 8.05], [7.331, 7.932, 9.81], [1.679, 0.968, 11.474], [8.873, 7.211, 5.434], [7.969, 4.474, 8.428], [9.904, 9.843, 5.422], [2.728, 4.519, 6.635], [9.638, 3.344, 12.082], [0.227, 0.651, 5.963], [0.451, 7.987, 6.803], [4.494, 1.259, 5.499], [7.156, 3.255, 12.162], [9.186, 9.82, 9.969], [8.324, 4.504, 9.998], [3.154, 8.494, 9.188], [1.525, 1.492, 9.93], [5.162, 6.71, 10.926], [8.563, 2.838, 6.04], [3.083, 0.228, 11.914], [8.208, 5.837, 6.01], [6.963, 1.814, 10.064], [2.876, 1.287, 7.587], [5.651, 1.129, 12.329], [8.455, 3.114, 7.654], [5.592, 3.574, 5.906], [1.197, 4.791, 12.918], [9.53, 8.482, 6.249], [0.432, 0.506, 7.578], [6.58, 5.996, 5.963], [1.726, 0.815, 5.3], [2.776, 7.873, 10.627], [4.114, 5.325, 6.897], [0.811, 6.047, 8.589], [7.326, 1.817, 5.624], [2.408, 5.491, 13.729], [5.432, 9.237, 11.46], [4.642, 0.171, 11.471], [5.758, 8.101, 10.304], [1.43, 6.865, 7.337], [7.039, 1.731, 11.688], [1.761, 5.754, 6.186], [8.336, 4.279, 11.641], [0.79, 4.109, 10.364], [8.563, 4.352, 5.354], [1.599, 6.262, 14.934], [5.712, 1.647, 7.738], [4.761, 8.497, 9.073], [5.797, 2.002, 6.167], [9.006, 8.875, 12.527], [2.737, 7.598, 7.968], [9.898, 2.016, 5.659], [8.218, 3.001, 21.886], [9.692, 10.0, 23.271], [9.529, 1.247, 19.619], [9.694, 3.0, 23.271], [1.855, 8.25, 22.168], [6.864, 8.048, 20.111], [0.488, 4.748, 23.638], [2.968, 6.5, 21.883], [1.117, 6.076, 17.846], [5.689, 6.502, 21.689], [8.547, 1.251, 23.699], [3.296, 4.75, 23.697], [8.216, 6.503, 21.887], [9.447, 5.025, 15.995], [5.651, 3.079, 19.576], [3.125, 8.57, 18.536], [0.487, 8.251, 23.641], [7.375, 8.26, 16.233], [5.688, 10.0, 21.69], [5.811, 9.757, 19.636], [5.527, 10.001, 15.219], [0.078, 6.589, 19.594], [0.441, 2.999, 21.683], [5.736, 1.25, 23.646], [2.97, 3.0, 21.882], [8.547, 8.252, 23.7], [4.442, 2.999, 23.273], [4.299, 8.316, 20.216], [7.105, 1.251, 22.175], [3.294, 1.251, 23.696], [4.456, 4.811, 19.952], [9.588, 8.441, 19.435], [7.106, 4.751, 22.173], [5.903, 3.245, 14.923], [5.301, 6.66, 19.635], [0.269, 10.129, 19.501], [0.439, 9.999, 21.684], [6.903, 4.766, 19.6], [0.439, 6.501, 21.684], [8.548, 4.753, 23.698], [5.698, 1.51, 15.9], [7.103, 8.252, 22.176], [1.857, 4.749, 22.168], [1.573, 1.258, 20.021], [2.899, 4.627, 18.639], [2.748, 1.343, 18.071], [1.525, 4.788, 20.101], [4.439, 10.0, 23.274], [1.573, 8.218, 19.932], [1.463, 3.046, 18.034], [9.562, 4.839, 19.642], [8.189, 4.842, 17.94], [1.856, 1.251, 22.167], [9.692, 6.501, 23.27], [3.948, 4.39, 16.896], [5.736, 4.75, 23.643], [9.643, 10.254, 17.519], [4.439, 6.499, 23.273], [5.691, 2.999, 21.689], [8.108, 1.252, 17.965], [3.373, 8.59, 16.43], [7.324, 9.881, 18.293], [3.294, 8.25, 23.695], [3.534, 6.561, 18.492], [0.487, 1.251, 23.638], [4.134, 10.43, 18.749], [9.068, 3.06, 17.936], [6.269, 2.345, 17.73], [0.099, 3.025, 19.529], [2.967, 10.001, 21.883], [8.216, 10.001, 21.887], [5.735, 8.25, 23.648], [3.807, 2.693, 19.067], [0.192, 6.328, 16.211], [6.677, 1.263, 20.017], [9.023, 7.121, 11.294], [1.395, 9.595, 15.696], [5.212, 8.366, 16.072], [6.605, 5.178, 16.761], [5.078, 4.831, 15.576], [7.665, 1.049, 16.021], [8.165, 4.027, 14.385], [5.392, 8.164, 17.979], [1.667, 10.046, 17.996], [9.072, 6.668, 17.935], [3.131, 6.49, 12.684], [5.143, 6.758, 15.096], [10.134, 8.105, 16.099], [3.587, 4.583, 14.288], [8.645, 8.611, 17.533], [7.789, 9.582, 14.281], [3.74, 1.41, 16.385]]}, "structure_after_r2SCAN": {"cell_angstrom": [10.5, 10.5, 29.0], "elements": "O O O Si O Si Si Si Si O O O Si O O Si O O Si O Si O O Si O Si O Si O Si O O O O O Si O O Si O Si O O O O O O Si O O O O O O O Si O Si Si Si Si O Si O O O O O Si O O O O Hf O Hf Hf O O O O O O O O O Hf Hf O O O Hf O Hf O O O O Hf O Hf O O O Hf O Hf Hf O O O O Hf Hf Hf O Hf Hf O Hf O O O Hf Hf Hf O O O Hf O Hf O O O O O O O O Hf O O O O Nb O Na Na Nb O Nb O Na O O O O O O O Nb Na O", "tags": "10100111100101111100001100001000111111010101001000010001111010110101010022122122122221112121112222212211211121221221111211112212122111212111122211111111111111111111", "positions_angstrom": [[3.029, 5.342, 10.162], [8.64, 5.703, 7.581], [2.244, 9.78, 9.101], [5.654, 4.928, 6.771], [6.681, 10.021, 8.88], [5.989, 0.952, 9.116], [0.717, 3.639, 11.912], [3.57, 6.523, 11.145], [1.724, 4.862, 9.308], [6.353, 4.644, 8.217], [8.553, 8.902, 7.462], [1.607, 2.345, 12.293], [1.719, 0.686, 8.562], [8.32, 0.84, 12.033], [8.323, 5.559, 12.511], [9.344, 10.111, 11.637], [4.612, 0.727, 9.928], [0.41, 0.055, 11.809], [2.967, 1.622, 5.993], [2.766, 3.223, 5.682], [8.082, 9.222, 8.96], [2.188, 3.916, 8.05], [7.332, 7.932, 9.799], [1.682, 0.964, 11.469], [8.873, 7.211, 5.434], [7.969, 4.474, 8.428], [9.904, 9.843, 5.422], [2.728, 4.519, 6.635], [9.652, 3.346, 12.071], [0.227, 0.651, 5.963], [0.451, 7.987, 6.803], [4.494, 1.259, 5.499], [7.161, 3.268, 12.15], [9.185, 9.805, 9.975], [8.34, 4.5, 9.989], [3.153, 8.488, 9.194], [1.529, 1.494, 9.925], [5.18, 6.703, 10.913], [8.563, 2.838, 6.04], [3.085, 0.219, 11.899], [8.208, 5.837, 6.01], [6.95, 1.829, 10.055], [2.876, 1.287, 7.587], [5.65, 1.136, 12.31], [8.455, 3.114, 7.654], [5.592, 3.574, 5.906], [1.24, 4.773, 12.911], [9.53, 8.482, 6.249], [0.432, 0.506, 7.578], [6.58, 5.996, 5.963], [1.726, 0.815, 5.3], [2.796, 7.861, 10.637], [4.114, 5.325, 6.897], [0.811, 6.047, 8.589], [7.326, 1.817, 5.624], [2.482, 5.409, 13.734], [5.432, 9.237, 11.448], [4.646, 0.171, 11.46], [5.759, 8.099, 10.296], [1.43, 6.865, 7.337], [7.038, 1.745, 11.679], [1.761, 5.754, 6.186], [8.353, 4.279, 11.633], [0.803, 4.108, 10.361], [8.563, 4.352, 5.354], [1.699, 6.15, 14.969], [5.712, 1.647, 7.738], [4.76, 8.492, 9.065], [5.797, 2.002, 6.167], [9.02, 8.894, 12.55], [2.737, 7.598, 7.968], [9.898, 2.016, 5.659], [8.32, 2.742, 21.907], [9.794, 9.741, 23.292], [9.633, 1.001, 19.639], [9.795, 2.742, 23.292], [1.956, 7.991, 22.189], [6.975, 7.791, 20.123], [0.589, 4.49, 23.66], [3.069, 6.241, 21.904], [1.219, 5.859, 17.875], [5.79, 6.243, 21.71], [8.648, 0.993, 23.72], [3.397, 4.492, 23.718], [8.318, 6.245, 21.908], [9.569, 4.805, 16.0], [5.76, 2.829, 19.603], [3.232, 8.306, 18.555], [0.589, 7.992, 23.663], [7.486, 8.04, 16.264], [5.789, 9.742, 21.711], [5.914, 9.508, 19.655], [5.619, 9.77, 15.243], [0.174, 6.349, 19.622], [0.543, 2.741, 21.704], [5.838, 0.991, 23.667], [3.072, 2.742, 21.904], [8.649, 7.994, 23.721], [4.543, 2.74, 23.294], [4.407, 8.062, 20.232], [7.207, 0.993, 22.196], [3.396, 0.992, 23.717], [4.566, 4.553, 19.981], [9.692, 8.205, 19.458], [7.208, 4.492, 22.194], [5.948, 3.008, 14.905], [5.407, 6.407, 19.663], [0.376, 9.888, 19.525], [0.54, 9.74, 21.705], [7.012, 4.506, 19.594], [0.541, 6.242, 21.705], [8.65, 4.494, 23.72], [5.783, 1.289, 15.927], [7.205, 7.993, 22.197], [1.958, 4.49, 22.189], [1.682, 1.003, 20.04], [3.016, 4.372, 18.67], [2.859, 1.085, 18.091], [1.626, 4.529, 20.118], [4.54, 9.741, 23.295], [1.677, 7.954, 19.958], [1.572, 2.793, 18.058], [9.666, 4.593, 19.65], [8.3, 4.593, 17.942], [1.957, 0.992, 22.188], [9.794, 6.242, 23.292], [4.013, 4.141, 16.887], [5.838, 4.491, 23.664], [9.744, 10.026, 17.534], [4.541, 6.24, 23.294], [5.793, 2.741, 21.71], [8.225, 1.015, 17.96], [3.493, 8.328, 16.459], [7.427, 9.658, 18.32], [3.396, 7.992, 23.716], [3.656, 6.301, 18.513], [0.589, 0.992, 23.66], [4.238, 10.174, 18.767], [9.184, 2.816, 17.942], [6.362, 2.076, 17.749], [0.206, 2.782, 19.544], [3.068, 9.742, 21.905], [8.317, 9.743, 21.908], [5.837, 7.992, 23.67], [3.924, 2.445, 19.072], [0.289, 6.124, 16.25], [6.769, 1.011, 20.048], [9.026, 7.15, 11.311], [1.551, 9.318, 15.723], [5.337, 8.127, 16.09], [6.701, 4.893, 16.754], [5.142, 4.6, 15.575], [7.758, 0.808, 16.02], [8.148, 4.11, 14.384], [5.509, 7.922, 17.998], [1.77, 9.789, 18.015], [9.169, 6.428, 17.947], [3.189, 6.434, 12.694], [5.288, 6.529, 15.097], [10.226, 7.894, 16.137], [3.641, 4.457, 14.266], [8.747, 8.383, 17.564], [7.939, 9.497, 14.418], [3.829, 1.158, 16.397]]}, "run_times": ["melt and quench of 2 cells with the learned potential PET-MAD, 64 runs (164 atoms): 2,143 to 8,063 s each on 4 vCPUs (AMD EPYC, Intel Xeon).", "r²SCAN relaxation, 127 runs (164 atoms): 98 to 1,112 s each on 16 vCPUs (AMD EPYC, Intel Xeon).", "HSE06 single point, 3 runs (164 atoms): 463 to 929 s each on 16 vCPUs (AMD EPYC, Intel Xeon)."]}